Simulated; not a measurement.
{"formula": "(NH4)2PO2NH2S", "space_group": "P-1", "property": "spin–orbit splittings at the band edges", "method": {"name": "r²SCAN with spin–orbit coupling", "program": "dft", "known_error": "In our tests on 11 semiconductors with no atom heavier than tellurium, r²SCAN's split-off energies were typically 5% under the measured ones (in Carrier and Wei, arXiv:cond-mat/0403409), while its gaps are usually too narrow, and its spin splittings have had only one test against measurement (Sakano et al., arXiv:1205.3005)."}, "notes": ["The bands, and so the gap, were made self-consistent with spin–orbit coupling, with no atom moved.", "The crystal has an inversion, which with time reversal keeps every level twofold, so no band's spins are split.", "Coordinates of k are in the reciprocal axes of the conventional cell.", "The remaining notes are on the crystal's structure and ground state.", "In a crystal of molecules, the gap in r²SCAN+rVV10 was typically 35 to 45% narrower than by G₀W₀ in our tests."], "values": {"r²SCAN_gap_without_the_coupling_eV": 4.5, "r²SCAN_gap_with_the_coupling_eV": 4.5, "valence_top_at": "zone-boundary point k = (0, 0.5, 0)", "conduction_bottom_at": "Γ", "valence_spin_splitting_meV": 0, "valence_spin_splitting_coefficient_α_eV_Å": 0, "conduction_spin_splitting_meV": 0, "conduction_spin_splitting_coefficient_α_eV_Å": 0}, "structure": {"cell": {"a": 6.534, "b": 6.896, "c": 7.423, "alpha": 94.17, "beta": 107.76, "gamma": 89.16}, "sites": [["P", "2i", 0.1625, 0.2984, 0.237], ["O", "2i", 0.156, 0.2182, 0.4223], ["O", "2i", 0.2374, 0.5097, 0.259], ["N", "2i", 0.0963, 0.702, 0.8999], ["N", "2i", 0.2317, 0.8293, 0.5054], ["N", "2i", 0.3607, 0.4042, 0.7741], ["H", "2i", 0.0945, 0.8083, 0.5456], ["H", "2i", 0.1599, 0.8395, 0.9355], ["H", "2i", 0.1174, 0.6395, 0.0254], ["H", "2i", 0.2183, 0.9625, 0.4469], ["H", "2i", 0.2413, 0.7141, 0.41], ["H", "2i", 0.2809, 0.3376, 0.6408], ["H", "2i", 0.2729, 0.5222, 0.8056], ["H", "2i", 0.3667, 0.8347, 0.6246], ["H", "2i", 0.3728, 0.3062, 0.8766], ["H", "2i", 0.4876, 0.5522, 0.2266], ["S", "2i", 0.3471, 0.1256, 0.1168]], "relaxed_in": "r²SCAN+rVV10", "starting_structure": "a measured one from the Crystallography Open Database"}, "ground_state": {"method": "r²SCAN+rVV10", "program": "dft", "energy_above_hull_meV_per_atom": 0, "magnetic_order": "none"}, "notes_on_the_results": {"notes": ["Without the coupling, neither edge is a threefold level that lies clear of the other bands, so no split-off energy is given."]}, "run_times": {"this_property": ["r²SCAN single point, 2 runs (34 atoms): 6 s (36 k-points) and 11 s (120 k-points) on 16 vCPUs (AMD EPYC).", "r²SCAN single point with band energies, 2 runs (34 atoms, 36 k-points): 8 s (bands at 139 k-points) and 9 s (bands at 29 k-points) on 16 vCPUs (AMD EPYC).", "r²SCAN+SOC single point with band energies (34 atoms, 36 k-points, with a search for the band edges over many further k-points): 16 s on 16 vCPUs (AMD EPYC).", "Together these used 13 vCPU-minutes."]}}